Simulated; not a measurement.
{"formula": "RbKCeF6", "space_group": "P-31c", "property": "orbital make-up of the electronic states", "method": {"name": "r²SCAN, with Löwdin's projections of the states", "program": "our DFT code", "known_error": "In our tests on 61 crystals, our DFT code and VASP agreed within 0.05 eV on a centre and 1 point on a share nine times in ten, but another choice of orbitals often changes a share by 10 to 60% of itself, and typically moves a centre by 0.1 eV, or by 0.3 for an early metal's d and 0.7 for a metal's p."}, "notes": ["Our DFT code projects the states on free atoms' orbitals, made orthogonal by Löwdin's method, and our own script averages over energy, so counts and shares are approximate.", "A shell's centre is the mean energy of the middle 80% of its filled states, over all its element's atoms, and its marks are the means around their 10% and 90% points. Its count includes its share of the bonds, so a formally empty shell has one too.", "What a shell has below the lowest energy that is counted, as in the 2s bands of N, O and F, is left out, so its count can be short.", "Energies are from the valence-band top, and states are counted down to −12 eV, or −17 for Rb 4p and K 3p. A shell may have gaps between its marks, so its centre is a mean and needn't be a level. Weight in a distant band can pull a mark far out, and the centre too.", "The shares of the highest filled and the lowest empty state are means over any states that are degenerate with them. Those within 0.3 eV can differ, since a flatter band nearby can outweigh that state.", "The rest of the states lies in shells that aren't named, such as most elements' outer s, or in no orbital, as between the atoms. Most metals' empty p shells aren't projected on, so their neighbours' counts and shares take in part of that weight.", "The d shell of Ce is wide enough to take in part of the neighbours' states, so its weight in the filled states can be too high.", "These states are calculated without spin–orbit coupling, which would split Ce 4f and Rb 4p.", "The remaining notes are on the crystal's structure and ground state.", "The gap of a halide in r²SCAN is typically 25 to 35% too narrow, by our tests."], "structure": {"cell": {"a": 6.642, "c": 10.296}, "sites": [["Rb", "2b", 0, 0, 0], ["K", "2c", "1/3", "2/3", 0.25], ["Ce", "2d", "2/3", "1/3", 0.25], ["F", "12i", 0.0537, 0.3928, 0.6385]], "relaxed_in": "r²SCAN", "starting_structure": "a calculated one from the Alexandria database"}, "values": {"filled_shells": {"Rb 4p": {"electrons_per_atom": 6.0, "centre_eV": -6.28, "lower_mark_eV": -6.4, "upper_mark_eV": -6.2}, "K 3p": {"electrons_per_atom": 6.0, "centre_eV": -9.07, "lower_mark_eV": -9.1, "upper_mark_eV": -9.0}, "Ce 5d": {"electrons_per_atom": 1.2, "centre_eV": -1.53, "lower_mark_eV": -1.9, "upper_mark_eV": -1.2}, "Ce 4f": {"electrons_per_atom": 0.8, "centre_eV": -0.62, "lower_mark_eV": -0.9, "upper_mark_eV": -0.1}, "F 2p": {"electrons_per_atom": 5.5, "centre_eV": -0.76, "lower_mark_eV": -1.7, "upper_mark_eV": -0.1}}, "shares_within_0.3_eV_of_the_valence_band_top_percent": {"F 2p": 93, "Ce 4f": 2, "the rest": 5}, "shares_within_0.3_eV_of_the_conduction_band_bottom_percent": {"Ce 4f": 97, "F 2p": 3}, "shares_of_the_highest_filled_state_percent": {"F 2p": 89, "Ce 4f": 3, "the rest": 7}, "shares_of_the_lowest_empty_state_percent": {"Ce 4f": 100}}, "ground_state": {"method": "r²SCAN", "program": "our DFT code", "energy_above_hull_meV_per_atom": 75, "magnetic_order": "none"}, "notes_on_the_results": {"notes": ["The highest energy at which Rb 4p holds most of the states is −6.24 eV, and the next band begins 4.25 eV above that. The highest energy at which K 3p holds most of the states is −9.04 eV, and the next band begins 2.65 eV above that."]}, "run_times": {"this_property": ["Our DFT code, r²SCAN single point with density of states (18 atoms, 75 k-points, 600-point k-mesh for the density of states): 15 s on 16 vCPUs (AMD EPYC)."]}}